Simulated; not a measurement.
{"formula": "ZnNi2O4", "space_group": "I4_1/amd", "property": "band gap", "method": {"name": "HSE06, without phonons or spin–orbit coupling", "program": "dft", "known_error": "In our tests on 44 magnetic insulators of 3d metals, HSE06 missed the measured gap, mostly an edge of absorption, by 0.7 eV on average, and was usually too wide."}, "notes": ["The least direct gap is taken within one spin.", "HSE06's band edges were sought on its k-mesh, at points where the ground state's bands lie at or near their edges, and where its own levels pointed to a narrower gap. So a place that symmetry doesn't fix is usually taken from those bands, and is only rough.", "HSE06 can hold up moments and open a false gap in a compound that is really a metal, as many with one d electron or a mixed valence are.", "Coordinates of k are in the reciprocal axes of the conventional cell.", "The remaining notes are on the crystal's structure and ground state.", "r²SCAN+U can choose the wrong magnetic order, or give one to a crystal that really has none."], "caution": "The crystal's structure or ground state is in some doubt; see the notes after the results.", "structure": {"origin_choice": 2, "cell": {"a": 5.602, "c": 8.8}, "sites": [["Zn", "4a", 0, 0.75, 0.125], ["Ni", "8d", 0, 0, 0.5], ["O", "16h", 0, 0.0241, 0.2618]], "relaxed_in": "r²SCAN+U (U = 2.4 eV on Ni)", "starting_structure": "a calculated one from the Open Quantum Materials Database"}, "values": {"band_gap_eV": 1.63, "gap_type": "indirect", "valence_top_at": "Γ", "conduction_bottom_at": "near k = (0.47, 0.47, 0.5)", "least_direct_gap_eV": 1.98, "least_direct_gap_at": "near k = (0.49, 0.38, 0.5)", "sizes_of_the_largest_moments_within_atomic_spheres_μB": {"Ni": 0.88}}, "ground_state": {"method": "r²SCAN+U", "program": "dft", "energy_above_hull_meV_per_atom": 0, "band_gap_eV": 0.06, "magnetic_order": "ferromagnetic", "kind_of_order_is_decided_in_this_method": false}, "notes_on_the_results": {"notes": ["Both edges belong to the majority spin.", "The remaining notes are on the crystal's structure and ground state.", "The magnetic order is undecided, since the lowest states are too close to rank with confidence."]}, "run_times": {"this_property": ["HSE06 single point with band energies, 5 runs (14 atoms, 75 k-points, spin-polarised): from 40 s (bands at 5 k-points) to 58 s (bands at 17 k-points) on 16 vCPUs (AMD EPYC), summing to 4.1 min."]}}